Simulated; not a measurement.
{"formula": "Re3P4", "space_group": "C2/m", "property": "orbital make-up of the electronic states", "method": {"name": "r²SCAN, with Löwdin's projections of the states", "program": "our DFT code", "known_error": "In our tests on 61 crystals, our DFT code and VASP agreed within 0.05 eV on a centre and 1 point on a share nine times in ten, but another choice of orbitals often changes a share by 10 to 60% of itself, and typically moves a centre by 0.1 eV, or by 0.3 for an early metal's d and 0.7 for a metal's p."}, "notes": ["Our DFT code projects the states on free atoms' orbitals, made orthogonal by Löwdin's method, and our own script averages over energy, so counts and shares are approximate.", "A shell's centre is the mean energy of the middle 80% of its filled states, over all its element's atoms, and its marks are the means around their 10% and 90% points. Its count includes its share of the bonds, so a formally empty shell has one too.", "Energies are from the Fermi level, and states are counted down to −12 eV, or −17 for P 3p. A shell may have gaps between its marks, so its centre is a mean and needn't be a level. Weight in a distant band can pull a mark far out, and the centre too.", "Densities of states are of both spins, and are converged to about 5%, except beside narrow peaks and in dips. Those at the Fermi level are averaged over about 0.1 eV, so beside a steep edge they take in its tail.", "The rest of the states lies in shells that aren't named, such as most elements' outer s, or in no orbital, as between the atoms. Most metals' empty p shells aren't projected on, so their neighbours' counts and shares take in part of that weight.", "These states are calculated without spin–orbit coupling, which would split Re 5d."], "structure": {"cell": {"a": 12.188, "b": 3.031, "c": 6.039, "beta": 113.85}, "sites": [["Re", "2a", 0, 0, 0], ["Re", "4i", 0.2637, 0, 0.3189], ["P", "4i", 0.086, 0, 0.4363], ["P", "4i", 0.3512, 0, 0.0235]], "relaxed_in": "r²SCAN", "starting_structure": "a calculated one from the Materials Project"}, "values": {"filled_shells": {"Re 5d": {"electrons_per_atom": 6.0, "centre_eV": -3.31, "lower_mark_eV": -7.2, "upper_mark_eV": -0.8}, "P 3p": {"electrons_per_atom": 3.4, "centre_eV": -4.61, "lower_mark_eV": -8.1, "upper_mark_eV": -1.8}}, "states_at_the_fermi_level_per_eV_per_atom": 0.36, "mean_states_per_eV_per_atom_in_ranges_from_the_fermi_level": {"−1.5 to 0 eV": 0.52, "−0.3 to 0 eV": 0.4, "0 to 0.3 eV": 0.37, "0 to 1.5 eV": 0.27}, "shares_at_the_fermi_level_percent": {"Re 5d": 72, "P 3p": 20, "the rest": 7}, "states_at_the_fermi_level_per_eV_per_atom_of_its_element": {"Re 5d": 0.61, "P 3p": 0.13}}, "ground_state": {"method": "r²SCAN", "program": "our DFT code", "energy_above_hull_meV_per_atom": 0, "magnetic_order": "none"}, "notes_on_the_results": {"notes": ["Within 1.5 eV of the Fermi level the density of states, per eV and atom and averaged over about 0.1 eV, is highest (0.82) at −1.30 eV. Within 1.5 eV of the Fermi level it is lowest (0.18) at +1.05 eV."]}, "run_times": {"this_property": ["Our DFT code, r²SCAN single point with density of states (7 atoms, 1,008 k-points, 5,808-point k-mesh for the density of states): 33 s on 16 vCPUs (AMD EPYC)."]}}